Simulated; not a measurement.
{"what": "the N 1s and Si 2p XPS lines at a defect", "defect": "a dangling bond on N, backed by two Si", "place": "0.8 Å into the amorphous Si₃N₄ from interface 1, Si(111) under Si₃N₄", "stack": "Si₃N₄ on Si(111)", "series": ["XPS lines: the dangling bonds of one stack, in a stack of Si₃N₄ on Si(111)"], "model": "The clean cell has 280 atoms and is 11.5 × 13.3 Å in the plane. It repeats 15 Å of Si and 12 Å of amorphous Si₃N₄, with no vacuum. In the plane the Si has r²SCAN's lattice constant (a = 5.444 Å). The film is one small network of about 2.8 g/cm³, which stands in for the glass. 15% of its atoms are H, which its band edges and permittivity leave out. The channel's atoms with one, two and three bonds to N number 11, 0 and 0 at interface 1, and 11, 0 and 0 at interface 2. The cell has one twofold N atom and one fourfold N atom. The cell is one of 48 networks that were annealed by switching bonds under a model of springs, with 25 H atoms on chosen sorts of site. The learned potential PET-MAD relaxed the lowest, and r²SCAN chose among eight for a low energy, a clean gap, a small field in the channel and a usual density. The cell was aged until 47 anneals and pushes with PET-MAD proposed nothing that r²SCAN put 0.01 eV lower. r²SCAN then relaxed its atoms and its period. A real interface has many local structures, and this is only one.", "method": "XPS binding energies by ΔSCF in VASP 6.6.1, with plane waves to 420 eV and PAW potentials, in the screened hybrid HSE06, the meta-GGA r²SCAN and the GGA PBEsol, each self-consistent. A binding energy is the total energy with one core electron taken from one atom, less the ground state's, with the atoms held. The valence electrons relax about the hole. The hole is spherical and has no spin, and the other core electrons are frozen, so there are no multiplets, spin–orbit splittings, satellites or widths. The structures were relaxed beforehand in our DFT code's HSE06. The runs have the one k-point (¼, ¼, ¼). The electron leaves the cell, and the hole's periodic images are removed by this study's own solution of Komsa and Pasquarello's model, with the layers' calculated optical permittivities. That leaves a lone hole at its nearest interface, with the thick layer on each side going on for ever, and with any layer of under 8.5 Å between them as it is. No layer has free carriers. The defect has the lowest form that a search found near its site, from starts that were built by rule or proposed by learned potentials. It's named as it was built, and its bonds show what it became. Only a few of the added and near atoms have a hole. Most near ones were picked for a bond to an added atom or for the largest change of their potential in our DFT code, so they aren't typical. Each charge has the spin that a search for lower electronic states found in our DFT code, and keeps it with the hole. Of the charges that stayed at the defect, those given are up to three that HSE06 has lowest as the Fermi level crosses the gap of Si, with the one at its top, and the neutral one of a bare O vacancy. None under −4 was tried, and those over +4 only for some impurities and added protons. The defect's own images are removed by that model too, with static permittivities, and its cell is lined up with the clean stack at the far atoms. The PAW files are H, N and Si_GW. VASP's warning from BRMIX comes once, as a charged cell's run starts from neutral atoms' densities, and is harmless there. Where mixing didn't settle, a run went on by direct minimisation, and any error from FEXCP is that first try's.", "known_errors": "Against measurements, this study's HSE06 values (r²SCAN's at metals) were off on average by 0.32 eV (28.4%) in 55 shifts of atoms at interfaces or defects (with the right sign in 50 of the 51 of 0.3 eV or more), 0.33 eV (12.1%) in 16 shifts between layers (with the right sign in 16 of the 16 of 0.3 eV or more) and 0.42 eV (42% of a typical shift of 1 eV) in 38 lines counted from another element's or from a metal's Fermi level. Our marks are 25% with nine right signs in ten for each of the first two groups, and 0.5 eV for the third. By those, the first misses. Without GeO₂'s values, whose miss led us to change Ge's PAW file, the first group was 0.29 eV (26.6%) off, and the first misses. 49 more measured values have no calculated one. A measured peak's assignment to a bonding is itself often inferred, and some were measured on another shell, as Ga's and Ge's 3d. Of the shifts in the first two groups, Si's 36 were 0.20 eV (10.8%) off. As a test of the frozen core, HSE06's shifts between gas molecules were set against all-electron ΔSCF in PySCF: N 1s was, on average over 5 shifts, 0.07 eV (2%) off; Si 2p was, on average over 5 shifts, 0.26 eV (12%) too large. In r²SCAN, a cell of twice the area moved six shifts in three clean stacks by up to 0.04 eV (4% of a shift of 1 eV), and a 4 × 4 mesh of k-points by up to 0.01. A shift between two layers includes this model's interface dipole. Its error can only be judged from the band offsets, which have the functional's own error too. In our DFT code's HSE06 its barrier for holes from Si into amorphous Si₃N₄, as a mean over its interfaces, is 0.50 eV (26%) under the median of 5 laboratories' measurements. Over this study's defects the size checks average 0.02, 0.03 and 0.07 eV at charges 0, ±1 and ±2 (about 9, 3 and 6% of the initial-state changes), though far-reaching forms have none. At ±3 and ±4, where few have one, the correction for the defect's images averages 0.4 eV (25%). No higher charge has one, so those are the least sure. ", "notes": ["With the defect in charge 0, in a cell of twice the area, where it may have relaxed to another form, the potential at these atoms differs by up to 0.36 eV in our DFT code's HSE06.", "In HSE06, r²SCAN and PBEsol the hole on Si200 in charge 0 moves the unpaired electrons among the defect's atoms, which is counted in its screening, though sudden photoemission need not do that.", "An unpaired electron splits the lines of the atoms that it lies on, and the values are of the mean.", "No value is given where it wasn't run, as r²SCAN's hole had drawn electrons into an empty level. That is so in HSE06 for N127 in charge 0.", "No value is given where the hole pulls an empty level under the filled ones, and draws electrons into it, which sudden photoemission need not do. That is so in r²SCAN and PBEsol for N127 in charge 0."], "conventions": "A shift is positive where the binding energy is higher, and counts from a layer's mean line in the clean stack: N 1s from that of the amorphous Si₃N₄ and Si 2p from that of the Si. A mean line is that of the layer's regular inner atoms, with their mean initial state and the mean screening of up to three of them. A shift's initial-state part is that of the core's Kohn–Sham level in the ground state, and its final-state part is the rest, which comes from how the hole is screened. Each binding energy is calculated as a difference from the same line in a gas, and put on an absolute scale by the measured N 1s at 405.56 eV in NH₃ (as given in Huang, J. Chem. Theory Comput., 20, 7990, 2024) and Si 2p at 107.3 eV in SiH₄ (as given in Ozaki, arXiv:1607.05544, 2016). A shift uses no measured value. The valence edge of Si is its bulk's, at the layer's middle in the clean stack, in each functional's own bands, and a crystal's includes spin–orbit coupling. Its distance from this cell's last filled level is our DFT code's, with r²SCAN's for PBEsol. A measurement from the Fermi level is higher by that level's height over the edge. An IAO charge is an atom's charge in our DFT code's intrinsic atomic orbitals, in HSE06, without the hole. Atoms keep their numbers in the clean stack. A depth counts from the plane that divides two layers, which an interface's own atoms can lie on either side of. Both interfaces are Si(111) under Si₃N₄. Added atoms follow the last. A change is an atom's binding energy with the defect, less its own in the clean stack. Places in Å count from the defect's centre, with z across the layers. A size check is what a cell of twice the area, relaxed again, would add to a line's initial-state part, going by the potential at that atom in our DFT code's HSE06. The values don't include it.", "mean_lines_of_the_clean_stack": [{"line": "Si 2p", "layer": "Si", "inner_atoms": 72, "of_which_a_hole_counts_in_the_mean": 1, "shift_eV": "the zero", "Si 2p binding energy from the valence edge of Si, eV": {"HSE06": 99.15, "r²SCAN": 99.3, "PBEsol": 99.62}, "standard_deviation_of_their_initial_state_shifts_in_PBEsol_eV": 0.1, "slope_of_the_layer's_initial_state_shifts_along_z_in_PBEsol_eV_per_nm": -0.07, "part of the line that is screening by the other layers, in the continuum model, eV": 0.02}, {"line": "Si 2p", "layer": "amorphous Si₃N₄", "inner_atoms": 27, "of_which_a_hole_counts_in_the_mean": 3, "shift_eV": {"HSE06": 2.56, "r²SCAN": 2.65, "PBEsol": 2.35}, "Si 2p binding energy from the valence edge of Si, eV": {"HSE06": 101.71, "r²SCAN": 101.95, "PBEsol": 101.97}, "standard_deviation_of_their_initial_state_shifts_in_PBEsol_eV": 0.29, "slope_of_the_layer's_initial_state_shifts_along_z_in_PBEsol_eV_per_nm": -0.1, "part of the line that is screening by the other layers, in the continuum model, eV": -0.08}, {"line": "N 1s", "layer": "amorphous Si₃N₄", "inner_atoms": 39, "of_which_a_hole_counts_in_the_mean": 3, "shift_eV": "the zero", "N 1s binding energy from the valence edge of Si, eV": {"HSE06": 397.21, "r²SCAN": 397.45, "PBEsol": 397.74}, "standard_deviation_of_their_initial_state_shifts_in_PBEsol_eV": 0.43, "slope_of_the_layer's_initial_state_shifts_along_z_in_PBEsol_eV_per_nm": -0.1, "part of the line that is screening by the other layers, in the continuum model, eV": -0.09}], "the_same_atoms_in_the_clean_stack": [{"atom": "N127", "place": "0.8 Å into the amorphous Si₃N₄ from interface 1", "bonds_angstrom": {"H128": 1.015, "Si200": 1.724, "Si117": 1.754}, "bond_angles_degrees": [113, 114, 121], "iao_charge": -1.02, "N 1s shift, eV": {"HSE06": -0.09, "r²SCAN": -0.06, "PBEsol": -0.12}, "parts_of_PBEsol's_shift_eV": {"initial_state": 0.08, "final_state": -0.2}}, {"atom": "Si200", "place": "1.5 Å into the amorphous Si₃N₄ from interface 1", "bonds_angstrom": {"N127": 1.724, "N237": 1.75, "N271": 1.816, "N260": 1.836}, "iao_charge": 1.45, "Si 2p shift, eV": {"HSE06": 2.81, "r²SCAN": 2.88, "PBEsol": 2.55}, "parts_of_PBEsol's_shift_eV": {"initial_state": 1.5, "final_state": 1.05}}], "with_the_defect": [{"charge": "0", "net_spin_moment_mu_B": 1, "hirshfeld_spins_in_dft's_HSE06": {"Si105": 0.13, "N127": 0.28}, "Fermi levels at which our DFT code's HSE06 has it lowest of the charges that stayed at the defect, in eV over the valence edge of Si where that layer comes nearest, in a gap of 1.13 eV": [0.0, 0.2], "place": "0.8 Å into the amorphous Si₃N₄ from interface 1", "atoms_with_a_hole": [{"atom": "N127", "which": "0.0 Å from the defect's centre", "place": "0.8 Å into the amorphous Si₃N₄ from interface 1", "bonds_angstrom": {"Si117": 1.664, "Si200": 1.673}, "bond_angles_degrees": [124], "iao_charge": -1.03, "size_check_eV": 0.36}, {"atom": "Si200", "which": "1.7 Å from the defect's centre", "place": "1.5 Å into the amorphous Si₃N₄ from interface 1", "bonds_angstrom": {"N127": 1.673, "N237": 1.757, "N260": 1.839, "N271": 1.864}, "iao_charge": 1.43, "Si 2p shift, eV": {"HSE06": 2.03, "r²SCAN": 2.06, "PBEsol": 1.77}, "parts_of_PBEsol's_shift_eV": {"initial_state": 0.96, "final_state": 0.81}, "change_eV": {"HSE06": -0.77, "r²SCAN": -0.82, "PBEsol": -0.78}, "parts_of_PBEsol's_change_eV": {"initial_state": -0.54, "final_state": -0.24}, "size_check_eV": 0.12}], "near_atoms_angstrom": {"N127": [0.0, 0.0, 0.0], "Si117": [-0.27, 0.05, -1.64], "Si200": [1.46, -0.4, 0.7], "H124": [-1.5, -0.03, 1.92], "N271": [1.42, -2.21, 0.25], "N260": [1.2, 0.14, 2.44], "Si123": [-0.4, -0.52, 2.72], "N237": [2.92, 0.43, 0.19], "Si169": [0.06, -3.0, 1.03], "Si104": [1.61, 1.07, -2.58], "Si105": [-0.3, -2.23, -2.43], "N163": [-0.13, -2.16, 2.52], "Si108": [-2.26, 1.05, -2.44], "H154": [-3.45, 0.47, 0.57], "N227": [-1.56, -3.22, 0.41], "H121": [-2.03, 3.03, -0.11], "Si114": [1.67, -2.96, -1.37]}, "PBEsol's initial-state changes of the near atoms' lines, with no hole, eV": {"N127 1s": -1.22, "Si117 2p": -0.32, "Si200 2p": -0.54, "N271 1s": -0.16, "N260 1s": -0.3, "Si123 2p": -0.23, "N237 1s": -0.12, "Si169 2p": -0.13, "Si104 2p": -0.02, "Si105 2p": 0.11, "N163 1s": -0.17, "Si108 2p": 0.0, "N227 1s": -0.07, "Si114 2p": -0.02}}, {"charge": "−1", "net_spin_moment_mu_B": 0, "Fermi levels at which our DFT code's HSE06 has it lowest of the charges that stayed at the defect, in eV over the valence edge of Si where that layer comes nearest, in a gap of 1.13 eV": [0.21, 1.13], "place": "0.8 Å into the amorphous Si₃N₄ from interface 1", "atoms_with_a_hole": [{"atom": "N127", "which": "0.0 Å from the defect's centre", "place": "0.8 Å into the amorphous Si₃N₄ from interface 1", "bonds_angstrom": {"Si200": 1.647, "Si117": 1.668}, "bond_angles_degrees": [120], "iao_charge": -1.17, "N 1s shift, eV": {"HSE06": -2.91, "r²SCAN": -2.85, "PBEsol": -2.68}, "parts_of_PBEsol's_shift_eV": {"initial_state": -1.83, "final_state": -0.85}, "change_eV": {"HSE06": -2.81, "r²SCAN": -2.79, "PBEsol": -2.57}, "parts_of_PBEsol's_change_eV": {"initial_state": -1.91, "final_state": -0.66}, "size_check_eV": -0.01}, {"atom": "Si200", "which": "1.6 Å from the defect's centre", "place": "1.5 Å into the amorphous Si₃N₄ from interface 1", "bonds_angstrom": {"N127": 1.647, "N237": 1.772, "N260": 1.87, "N271": 1.881}, "iao_charge": 1.4, "Si 2p shift, eV": {"HSE06": 1.65, "r²SCAN": 1.75, "PBEsol": 1.51}, "parts_of_PBEsol's_shift_eV": {"initial_state": 0.54, "final_state": 0.97}, "change_eV": {"HSE06": -1.15, "r²SCAN": -1.13, "PBEsol": -1.04}, "parts_of_PBEsol's_change_eV": {"initial_state": -0.96, "final_state": -0.08}, "size_check_eV": -0.01}], "near_atoms_angstrom": {"N127": [0.0, 0.0, 0.0], "Si200": [1.43, -0.53, 0.62], "Si117": [-0.31, -0.13, -1.63], "H124": [-1.54, -0.15, 1.87], "N260": [1.21, -0.02, 2.4], "Si123": [-0.4, -0.65, 2.62], "N271": [1.41, -2.36, 0.17], "N237": [2.93, 0.27, 0.13], "Si104": [1.57, 0.9, -2.62], "Si169": [0.06, -3.14, 0.94], "N163": [-0.16, -2.3, 2.43], "Si105": [-0.3, -2.34, -2.47], "Si108": [-2.24, 0.9, -2.48], "H154": [-3.42, 0.35, 0.49], "H121": [-2.04, 2.91, -0.17], "N231": [2.06, 3.08, -0.03], "N227": [-1.56, -3.38, 0.34]}, "PBEsol's initial-state changes of the near atoms' lines, with no hole, eV": {"N127 1s": -1.91, "Si200 2p": -0.96, "Si117 2p": -0.81, "N260 1s": -0.63, "Si123 2p": -0.47, "N271 1s": -0.6, "N237 1s": -0.43, "Si104 2p": -0.37, "Si169 2p": -0.44, "N163 1s": -0.41, "Si105 2p": -0.46, "Si108 2p": -0.39, "N231 1s": -0.35, "N227 1s": -0.35}}], "agreement_of_the_functionals_on_the_changes": {"margin": 0.1, "all methods": {"on_each_atom's_sign": {"agree": 3, "disagree": 0}, "on_each_pair's_order": {"agree": 3, "disagree": 0}}, "r²SCAN against HSE06": {"on_each_atom's_sign": {"agree": 3, "disagree": 0}, "on_each_pair's_order": {"agree": 3, "disagree": 0}, "mean_difference": -0.00333, "mean_absolute_difference_as_percent_of_the_mean_size": 1.9, "mean_absolute_difference_in_changes_between_atoms_as_percent_of_their_mean_size": 3.4}, "PBEsol against HSE06": {"on_each_atom's_sign": {"agree": 3, "disagree": 0}, "on_each_pair's_order": {"agree": 3, "disagree": 0}, "mean_difference": 0.113, "mean_absolute_difference_as_percent_of_the_mean_size": 7.6, "mean_absolute_difference_in_changes_between_atoms_as_percent_of_their_mean_size": 12.3}}, "median minutes for one hole on 32 CPUs, with each functional starting from the last one's orbitals": {"PBEsol": 4.3, "r²SCAN": 6.1, "HSE06": 23.6}, "run_times": ["single points of the ground state in VASP, in PBEsol, then r²SCAN, then HSE06, 3 runs (279 to 280 atoms): 2,130 to 4,000 s each on 32 vCPUs (AMD EPYC).", "single points with a core hole in VASP, in PBEsol, then r²SCAN, then HSE06, 12 runs (279 to 280 atoms): 1,233 to 2,521 s each on 32 vCPUs (AMD EPYC, Intel Xeon).", "single points with a core hole in VASP, in PBEsol, then r²SCAN (279 atoms): 1,000 s on 32 vCPUs (AMD EPYC)."]}